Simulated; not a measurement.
{"formula": "Ba2B5O9Cl", "space_group": "Pnn2", "property": "spontaneous polarisation and its reversal", "method": {"name": "r²SCAN, by the Berry phase along a path from a relaxed non-polar structure, at 0 K", "program": "The DFT code, with our own scripts for that structure, the path, the branch and the barrier", "known_error": "In our tests on 22 ferroelectric phases, the polarisation at 0 K was typically 28% from the one measured at finite temperature and usually too high, by half or more in all five with barriers under 5 meV per atom. At worst it was 6.6 times the measured one in SrBi₂Ta₂O₉ and 3.5 times in Sn₂P₂S₆, or 1.9 and 2.3 times other published values, which we took up only after seeing those misses. No measurement tests the barrier or the field."}, "notes": ["The polarisation by this route is the change from the reference, a non-polar structure halfway to the reversed crystal, on the one branch that the Berry phase follows over 8 points of a path from there to the crystal, which are interpolated and not relaxed. It is the charge that this route carries, and one that moves other atoms, or turns whole molecules, can give another size or the opposite sign.", "The reference was relaxed with its symmetry held, and is given with its own axes, origin and order of sites.", "The ideal field comes from the path's steepest slope of the energy against the polarisation, with the whole crystal turning over at once. Real crystals switch at far lower fields, by moving the walls between domains, if they don't break down first.", "Of three far references that were found, DFT was given only the two that a learned potential, PET-OMat, chose after relaxing each itself. No value here is the potential's.", "References were sought only in the crystal's primitive cell. An antipolar order that needs a larger cell wasn't tried, and could lie far lower, even below the crystal.", "The remaining notes are on the crystal's structure and ground state.", "The gap in r²SCAN is typically 20 to 30% too narrow, by our tests."], "caution": "Some of these results are doubtful; see the notes after them.", "structure": {"cell": {"a": 11.67, "b": 11.603, "c": 6.686}, "sites": [["Ba", "4c", 0.0198, 0.2307, 0], ["Ba", "4c", 0.2445, 0.5436, 0.1541], ["B", "4c", 0.0436, 0.7264, 0.4682], ["B", "4c", 0.1807, 0.2986, 0.5033], ["B", "4c", 0.2134, 0.7149, 0.6836], ["B", "4c", 0.2289, 0.8136, 0.349], ["B", "4c", 0.249, 0.9894, 0.1342], ["O", "4c", 0.0685, 0.2732, 0.4126], ["O", "4c", 0.0859, 0.7074, 0.6547], ["O", "4c", 0.1205, 0.7488, 0.314], ["O", "4c", 0.1826, 0.2667, 0.7165], ["O", "4c", 0.2029, 0.4245, 0.4849], ["O", "4c", 0.2092, 0.9378, 0.3045], ["O", "4c", 0.2308, 0.7314, 0.8964], ["O", "4c", 0.2327, 0.1052, 0.1015], ["O", "4c", 0.2389, 0.3074, 0.06], ["Cl", "2a", 0, 0, 0.77], ["Cl", "2b", 0, 0.5, 0.0053]], "relaxed_in": "r²SCAN", "starting_structure": "a measured one from the Crystallography Open Database"}, "values": {"spontaneous_polarisation_μC_per_cm2": null, "switching_barrier_upper_bound_meV_per_atom": 73.1, "polar_well_depth_upper_bound_meV_per_atom": 16.8, "ideal_switching_field_upper_bound_MV_per_cm": 2686, "polarisation_by_this_route_μC_per_cm2": 2.0, "its_components_along_the_axes_μC_per_cm2": {"c": 2.0}, "quanta_between_branches_μC_per_cm2": {"c": 11.8}, "shifts_along_the_polarisation_Å": {"Ba1": 0.23, "Ba2": -0.23, "B1": 0.21, "B2": 0.19, "B3": 0.03, "B4": 0.15, "B5": -0.56, "O1": 0.22, "O2": 0.21, "O3": 0.19, "O4": 0.39, "O5": -0.31, "O6": -0.43, "O7": 0.46, "O8": -1.16, "O9": 0.42, "Cl1": -0.38, "Cl2": -0.48}, "reference_band_gap_eV": 5.47, "reference_energy_above_the_crystal_meV_per_atom": 16.8, "reference_structure": {"space_group": "P-4n2", "cell": {"a": 11.78, "c": 6.688}, "sites": [["Ba", "8i", 0.0095, 0.2522, 0.1116], ["B", "4f", 0.2592, 0.2408, 0.25], ["B", "8i", 0.0419, 0.7827, 0.6401], ["B", "8i", 0.1813, 0.2069, 0.6021], ["O", "4g", 0.2279, 0.7279, 0.25], ["O", "8i", 0.0693, 0.2246, 0.6975], ["O", "8i", 0.0814, 0.8082, 0.4538], ["O", "8i", 0.1191, 0.7602, 0.7921], ["O", "8i", 0.1889, 0.2744, 0.4195], ["Cl", "2a", 0, 0, 0], ["Cl", "2c", 0, 0.5, 0.25]]}}, "ground_state": {"method": "r²SCAN", "program": "dft", "energy_above_hull_meV_per_atom": 0, "magnetic_order": "none"}, "notes_on_the_results": {"notes": ["The polarisation is given as this route's and not as the crystal's, since the route carries so little charge for its barrier that a field is unlikely to drive it.", "The shifts of the crystal's sites run from the reference to the crystal, and are measured from the mean of the O atoms. The largest shift in any direction is 1.45 Å, of O.", "The path has a hump, 42% of the way from the crystal to the reference. It may be far smaller or absent on a better path, and another route could be easier. Without the hump, the barrier would be the reference's own height.", "The path has a gap at every point that was calculated.", "Another reference, in space group P-4n2, lies 133 meV per atom above the crystal. Its unrelaxed path's barrier is 181 meV per atom. By that route the polarisation would be 49.3 μC/cm² along +c, since other atoms end in other places, and so more or less charge is carried across the crystal.", "Another reference, in space group Pnna, lies 244 meV per atom above the crystal. Its unrelaxed path's barrier is 253 meV per atom. By that route the polarisation would be 27.6 μC/cm² along −c, since other atoms end in other places, and so more or less charge is carried across the crystal.", "Another reference, in space group P-4n2, lies 177 meV per atom above the crystal. Its unrelaxed path's barrier is 464 meV per atom. By that route the polarisation would be 13.8 μC/cm² along +c, since other atoms end in other places, and so more or less charge is carried across the crystal.", "The search went on to far references, which take a large shear, or a shift of over 1.2 Å for some atom or 0.56 Å as a root mean square. Their paths' values are printed only for comparison, since a real crystal may well not switch by so long a route.", "A far one, in space group Pnna, lies 312 meV per atom above the crystal. Its unrelaxed path's barrier is 389 meV per atom, and it carries 67.1 μC/cm².", "A far one, in space group P-4n2, lies 40.6 meV per atom above the crystal. Its unrelaxed path's barrier is 609 meV per atom, and it carries 9.8 μC/cm²."]}, "run_times": {"this_property": ["r²SCAN relaxation, 10 runs (68 atoms): from 9 s (8 k-points, 2 steps) to 42 s (12 k-points, 14 steps) on 16 vCPUs, summing to 4.2 min.", "r²SCAN single point, 6 runs (68 atoms, 54 k-points): 24 to 31 s each on 16 vCPUs, summing to 2.6 min.", "r²SCAN single point with band energies, 12 runs (68 atoms): from 14 s (8 k-points, bands at 3 k-points) to 49 s (12 k-points, bands at 31 k-points) on 16 vCPUs, summing to 5.9 min.", "r²SCAN single point with Berry-phase polarisation, 61 runs (68 atoms, 36 k-points): 19 to 35 s each on 16 vCPUs, summing to 28 min.", "The learned potential PET-OMat, screening of polarisation-switching paths (68 atoms, 3 paths): 56 s on 4 vCPUs (AMD EPYC).", "Together these used 11 vCPU-hours."]}}